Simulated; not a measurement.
{"formula": "HoOs2Si2", "space_group": "I4/mmm", "property": "surface energy and work function", "of": {"face": "(0 0 1)", "termination": "half a plane of Ho, with Si at 1.23 Å beneath it as cut"}, "method": {"name": "r²SCAN on a slab", "program": "our DFT code", "known_error": "In our r²SCAN tests, work functions were 0.2 eV too low on average and up to 0.7 (37 faces of 16 crystals), and five elements' mean surface energies within 21% of measurement; compounds' are untested."}, "notes": ["The surface stress is rough: in our test on one face of a metal, it went from 0.8 to 1.9 N/m with the mesh and the thickness.", "The cut leaves half of one plane on each side, and a face that ends in a whole plane can have very different values.", "The cut breaks 23.2 Ho–Os (3.17 Å), 23.2 Ho–Si (3.18 Å) and 5.8 Si–Si (2.46 Å) bonds per nm², for the two new faces together.", "The slab is bare and stoichiometric. A learned potential (PET-OMat) chose its cut and starting positions, from which r²SCAN relaxed it. A reconstruction may have been missed, and no other thickness was tried.", "The values leave out spin–orbit coupling.", "The remaining notes are on the crystal's structure and ground state.", "Ho is calculated as trivalent, with its 4f electrons held in the core, so their moment and levels are left out. Its PAW file is pslibrary's, regenerated with an added f projector that was set by agreement with VASP.", "The ground state's values with spin–orbit coupling are our DFT code's without it, plus the changes that VASP finds in r²SCAN, since our DFT code can't add it with our PAW files that hold 4f electrons in the core."], "structure": {"cell": {"a": 4.154, "c": 9.572}, "sites": [["Ho", "2a", 0, 0, 0], ["Os", "4d", 0, 0.5, 0.25], ["Si", "4e", 0, 0, 0.3714]], "relaxed_in": "r²SCAN", "starting_structure": "a measured one from the Crystallography Open Database", "slab": {"atoms": 30, "thickness_A": 14.4, "surface_cell": {"a": 5.87, "b": 5.87, "gamma": 90.0}}}, "values": {"surface_energy_J_per_m2": 1.72, "work_function_eV": 2.59, "tensile_surface_stress_averaged_over_directions_N_per_m": -0.6, "outer_atoms_move_out_from_slab_middle_A": {"Ho": -0.46}}, "ground_state": {"method": "r²SCAN", "program": "our DFT code", "energy_above_hull_meV_per_atom": 0, "magnetic_order_without_4f_moments": "none"}, "notes_on_the_results": {"notes": ["Another cut of this face gives 1.78 J/m², as the mean of its two sides."]}, "run_times": {"this_property": ["The learned potential PET-OMat, first guess at the structure, which DFT may not use (5 atoms): 10 s on 4 vCPUs (Intel Xeon).", "The learned potential PET-OMat, screening and relaxations of candidate slabs, 3 runs (at most 112 atoms): from 25 s (1 face) to 2.6 min (12 faces) on 16 vCPUs, summing to 3.5 min.", "Our DFT code, r²SCAN relaxation in a fixed cell, 5 runs (cell with vacuum): from 15 s (15 atoms, 81 k-points, 4 steps) to 62 s (40 atoms, 36 k-points, 6 steps) on 16 vCPUs (AMD EPYC), summing to 3.3 min.", "Our DFT code, r²SCAN single point, 4 runs: from 33 s to 59 s (both of those: 5 atoms, 2,366 k-points) on 4 vCPUs (AMD EPYC), summing to 2.9 min.", "Our DFT code, r²SCAN single point, 6 runs: from 19 s (10 atoms, 1,404 k-points) to 73 s (40 atoms, 78 k-points, cell with vacuum) on 16 vCPUs (AMD EPYC), summing to 4.6 min.", "Together these used 3.3 vCPU-hours.", "These runs were for 5 cuts of its faces together."]}}